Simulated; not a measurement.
{"formula": "CaSnRuO6", "space_group": "P-31c", "property": "band gap", "method": {"name": "HSE06, without phonons or spin–orbit coupling", "program": "dft", "known_error": "In our tests HSE06 and r²SCAN disagreed on which magnets are half-metals, as on Co₂MnSi and Co₂FeSi, and we have no test of one spin's gap against measurement."}, "notes": ["HSE06 exaggerates a metal's splitting of the spins, and can make a half-metal of one that really has no such gap, or no moments.", "The calculation keeps the crystal's symmetry, so it could miss a gap that needs orbitals or charges to order, or atoms to pair.", "Spin–orbit coupling, which is left out, can open a gap in a partly filled 4d or 5d shell.", "The remaining notes are on the crystal's structure and ground state.", "Without a U, r²SCAN can turn an insulating oxide or halide with moments into a metal.", "The magnetic orders were compared without spin–orbit coupling, which is strong on Ru, and can change which is lowest.", "r²SCAN can give a metal moments that are too large, or that the real one lacks, and can choose the wrong order."], "caution": "The crystal's structure or ground state is in some doubt; see the notes after the results.", "structure": {"cell": {"a": 5.274, "c": 9.799}, "sites": [["Ca", "2b", 0, 0, 0], ["Sn", "2c", "1/3", "2/3", 0.25], ["Ru", "2d", "2/3", "1/3", 0.25], ["O", "12i", 0.0206, 0.3776, 0.6405]], "relaxed_in": "r²SCAN", "starting_structure": "a calculated one from the Alexandria database"}, "values": {"band_gap_eV": 0.0, "gap_of_one_spin_eV": 1.56}, "ground_state": {"method": "r²SCAN", "program": "dft", "energy_above_hull_meV_per_atom": 107, "band_gap_eV": 0.0, "band_gap_with_spin_orbit_eV": 0.0, "magnetic_order": "ferromagnetic"}, "notes_on_the_results": {"notes": ["It is a half-metal in HSE06: the minority spin has a gap of 1.56 eV, with the Fermi level about 0.6 eV above the gap's lower edge.", "In r²SCAN it is a half-metal too.", "The remaining notes are on the crystal's structure and ground state.", "The Ru ions lie on a symmetry axis and, by a rough count from the net moment, may have their d level partly filled. Uniform strains that split it led to no clearly lower state, but no run started from a Jahn–Teller distortion that alternates from ion to ion. So r²SCAN could have missed a gap that needs such a distortion, or an order of the orbitals or charges."]}, "run_times": {"this_property": ["HSE06 single point with band energies, 2 runs (18 atoms, 75 k-points, bands at 8 k-points, spin-polarised): 82 to 96 s each on 16 vCPUs (AMD EPYC).", "PBEsol+U single point, 6 runs (18 atoms, 12 k-points, spin-polarised): 8 to 11 s each on 4 vCPUs (AMD EPYC), summing to 59 s.", "PBEsol+U search for the lowest filling of the orbitals (18 atoms, 12 k-points, spin-polarised, light settings): 31 s on 4 vCPUs (AMD EPYC).", "Together these used 53 vCPU-minutes."]}}